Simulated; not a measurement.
{"formula": "PrRu4P12", "space_group": "Im-3", "property": "orbital make-up of the electronic states", "method": {"name": "r²SCAN, with Löwdin's projections of the states", "program": "our DFT code", "known_error": "In our tests on 61 crystals, our DFT code and VASP agreed within 0.05 eV on a centre and 1 point on a share nine times in ten, but another choice of orbitals often changes a share by 10 to 60% of itself, and typically moves a centre by 0.1 eV, or by 0.3 for an early metal's d and 0.7 for a metal's p."}, "notes": ["Our DFT code projects the states on free atoms' orbitals, made orthogonal by Löwdin's method, and our own script averages over energy, so counts and shares are approximate.", "A shell's centre is the mean energy of the middle 80% of its filled states, over all its element's atoms, and its marks are the means around their 10% and 90% points. Its count includes its share of the bonds, so a formally empty shell has one too.", "Energies are from the Fermi level, and states are counted down to −12 eV, or −17 for Pr 5d and P 3p. A shell may have gaps between its marks, so its centre is a mean and needn't be a level. Weight in a distant band can pull a mark far out, and the centre too.", "Densities of states are of both spins, and are converged to about 5%, except beside narrow peaks and in dips. Those at the Fermi level are averaged over about 0.1 eV, so beside a steep edge they take in its tail.", "The rest of the states lies in shells that aren't named, such as most elements' outer s, or in no orbital, as between the atoms. Most metals' empty p shells aren't projected on, so their neighbours' counts and shares take in part of that weight.", "The d shell of Pr is wide enough to take in part of the neighbours' states, so its weight in the filled states and at the Fermi level can be too high.", "The remaining notes are on the crystal's structure and ground state.", "Pr is calculated as trivalent, with its 4f electrons held in the core, so their moment and levels are left out. Its PAW file is pslibrary's, regenerated with an added f projector that was set by agreement with VASP."], "values": {"filled_shells": {"Pr 5d": {"electrons_per_atom": 2.1, "centre_eV": -3.99, "lower_mark_eV": null, "upper_mark_eV": -0.9}, "Ru 4d": {"electrons_per_atom": 7.4, "centre_eV": -2.45, "lower_mark_eV": -5.9, "upper_mark_eV": -0.8}, "P 3p": {"electrons_per_atom": 3.4, "centre_eV": -3.94, "lower_mark_eV": -8.7, "upper_mark_eV": -1.0}}, "states_at_the_fermi_level_per_eV_per_atom": 0.25, "mean_states_per_eV_per_atom_in_ranges_from_the_fermi_level": {"−1.5 to 0 eV": 0.74, "−0.3 to 0 eV": 0.16, "0 to 0.3 eV": 0.13, "0 to 1.5 eV": 0.13}, "shares_at_the_fermi_level_percent": {"P 3p": 68, "Ru 4d": 20, "Pr 5d": 2, "the rest": 10}, "states_at_the_fermi_level_per_eV_per_atom_of_its_element": {"Pr 5d": 0.072, "Ru 4d": 0.21, "P 3p": 0.24}}, "structure": {"cell": {"a": 8.079}, "sites": [["Pr", "2a", 0, 0, 0], ["Ru", "8c", 0.25, 0.25, 0.25], ["P", "24g", 0, 0.1436, 0.3581]], "relaxed_in": "r²SCAN", "starting_structure": "a calculated one from the Materials Project"}, "ground_state": {"method": "r²SCAN", "program": "our DFT code", "energy_above_hull_meV_per_atom": 12, "magnetic_order_without_4f_moments": "none"}, "notes_on_the_results": {"notes": ["Part of Pr 5d lies far down, among the s bands, which pull its lower mark down to −10.5 eV, so that isn't given as a value.", "Within 1.5 eV of the Fermi level the density of states, per eV and atom and averaged over about 0.1 eV, is highest (1.18) at −1.10 eV. It stays above half of that from −2.73 to −0.48 eV, which reaches beyond those 1.5 eV. Within 1.5 eV of the Fermi level it is lowest (0.012) at +0.95 eV."]}, "run_times": {"this_property": ["Our DFT code, r²SCAN single point with density of states (17 atoms, 6×6×6 k-mesh, 12×12×12 k-mesh for the density of states): 20 s on 16 vCPUs (AMD EPYC)."]}}